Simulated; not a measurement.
{"material": "amorphous Ta₀.₆Ti₀.₄O₁.₆₇N₀.₄₂ on GaN", "family": "amorphous insulators on GaN and silicon carbide", "design": {"channel": "GaN", "host": "Ta", "guest": "Ti", "share": 0.4, "nitrogen": 0.2}, "what": "one periodic stack of amorphous Ta₀.₆Ti₀.₄O₁.₆₇N₀.₄₂ and GaN(0001), with two interfaces", "formula": "Ga120Ta21Ti14H18N137O64", "method": "Quenched from the melt with the learned potential PET-MAD, and partly relaxed in r²SCAN with the channel's inner planes held. The barriers use this stack's line-up, HSE06 edges for the channel, and dielectric-dependent PBE0 edges for the vibrating glass. The channel is two mirrored halves, whose backs are capped with hydrogen and face each other across a gap.", "check_against_measurements": {"summary": "Barriers for holes were compared with 18 photoemission values from three groups, mostly of simple oxides on GaN. A change of insulator within one group's values was 0.63 eV off, against 1.03 eV for predicting no change, but among the metal oxides alone it was hardly better than predicting no change. Barriers for electrons failed the same check (1.6 eV off, no better than no change), and oxynitrides, the interface's own dipole and the other properties are unchecked.", "properties": {"barrier for holes": {"bar": "missed, with an error in a change of 0.63 eV, where 0.5 was allowed and predicting no change gives 1.03", "least_change_taken_as_resolved": "0.65 eV"}}, "failed": {"barrier for electrons": "an error in a change of 1.63 eV, against a bar of 0.50 and 1.60 for predicting no change"}}, "known_limit": "Against 12 measured cases on GaN and SiC, ten of this method's conduction edges were within about 0.8 eV, as often high as low. MgO's was about 3 eV too low, and that of an oxide of Al and Ti 1.5 eV too high. So a change in the barrier for electrons between insulators was no better than predicting none.", "caveats": ["By our own rule, a cell is partly crystallised if its cations' strongest Bragg peak is over half a perfect crystal's. Glassy ones have 0.15 to 0.4 of it, and some lie between.", "The hybrid's gaps of these glasses can miss those of real films by about 2 eV either way. Silica's is 9.9 eV against a measured 8.9 (Afanas'ev and Stesmans, 2000), and MgO's barriers on GaN are 2.3 eV for holes and 0.1 for electrons, against a measured 1.2 and 2.8 (Supardan and colleagues, 2019)."], "against_photoemission": "This very pair wasn't compared. In the check's Ta₂O₅ on GaN, the insulator's conduction edge over the channel's valence edge is 0.78 eV above one group's measured value, and the barrier for holes is 0.44 eV above one group's measured value. Nitrogen moves the valence edge, and this design may miss by another amount.", "quench_ps": 13.8, "partly_crystallised": false, "strongest_bragg_peak_of_the_cations": 0.371, "barriers_ev": {"electrons": 0.625, "holes": 0.328}, "r2scan_gap_at_one_k_point_ev": 2.176, "largest_force_left_ev_angstrom": 0.14, "structure_from_learned_potential": {"lattice_angstrom": [[9.567, 5.524, 0.0], [-9.567, 5.524, 0.0], [0.0, 0.0, 46.097]], "sites_fractional": [["Ga", 0.0028, 0.5009, 0.6109], ["Ga", 0.1654, 0.8336, 0.6087], ["Ga", 0.0014, 0.0018, 0.6088], ["Ga", 0.1668, 0.333, 0.6079], ["Ga", 0.3334, 0.6716, 0.6103], ["Ga", 0.334, 0.1698, 0.6076], ["Ga", 0.5024, 0.5032, 0.6081], ["Ga", 0.6658, 0.8344, 0.6083], ["Ga", 0.5023, 0.0033, 0.6073], ["Ga", 0.6662, 0.3325, 0.6088], ["Ga", 0.8336, 0.6689, 0.6084], ["Ga", 0.8321, 0.1702, 0.6089], ["N", 0.1666, 0.6677, 0.595], ["N", 0.3334, 0.0014, 0.5949], ["N", 0.1671, 0.1677, 0.5941], ["N", 0.3337, 0.5035, 0.5962], ["N", 0.4998, 0.8346, 0.5945], ["N", 0.5008, 0.3359, 0.5948], ["N", 0.6673, 0.6695, 0.5938], ["N", 0.8335, 0.0021, 0.5958], ["N", 0.6668, 0.1681, 0.5936], ["N", 0.8352, 0.5009, 0.5962], ["N", 0.0009, 0.8352, 0.5942], ["N", 0.0013, 0.3352, 0.5945], ["Ga", 0.1665, 0.6665, 0.5528], ["Ga", 0.3331, 0.9998, 0.5524], ["Ga", 0.1665, 0.1666, 0.5521], ["Ga", 0.3334, 0.5009, 0.5529], ["Ga", 0.4997, 0.833, 0.5523], ["Ga", 0.5004, 0.3337, 0.5523], ["Ga", 0.6671, 0.6673, 0.552], ["Ga", 0.8335, 0.0004, 0.5528], ["Ga", 0.667, 0.1669, 0.5519], ["Ga", 0.8342, 0.5001, 0.5531], ["Ga", 0.0003, 0.8336, 0.5523], ["Ga", 0.0, 0.3339, 0.5525], ["N", 0.0, 0.5, 0.5384], ["N", 0.1667, 0.8333, 0.5384], ["N", 0.0, 0.0, 0.5384], ["N", 0.1667, 0.3333, 0.5384], ["N", 0.3333, 0.6667, 0.5384], ["N", 0.3333, 0.1667, 0.5384], ["N", 0.5, 0.5, 0.5384], ["N", 0.6667, 0.8333, 0.5384], ["N", 0.5, 0.0, 0.5384], ["N", 0.6667, 0.3333, 0.5384], ["N", 0.8333, 0.6667, 0.5384], ["N", 0.8333, 0.1667, 0.5384], ["Ga", 0.0, 0.5, 0.496], ["Ga", 0.1667, 0.8333, 0.496], ["Ga", 0.0, 0.0, 0.496], ["Ga", 0.1667, 0.3333, 0.496], ["Ga", 0.3333, 0.6667, 0.496], ["Ga", 0.3333, 0.1667, 0.496], ["Ga", 0.5, 0.5, 0.496], ["Ga", 0.6667, 0.8333, 0.496], ["Ga", 0.5, 0.0, 0.496], ["Ga", 0.6667, 0.3333, 0.496], ["Ga", 0.8333, 0.6667, 0.496], ["Ga", 0.8333, 0.1667, 0.496], ["N", 0.1667, 0.6667, 0.4821], ["N", 0.3333, 1.0, 0.4821], ["N", 0.1667, 0.1667, 0.4821], ["N", 0.3333, 0.5, 0.4821], ["N", 0.5, 0.8333, 0.4821], ["N", 0.5, 0.3333, 0.4821], ["N", 0.6667, 0.6667, 0.4821], ["N", 0.8333, 1.0, 0.4821], ["N", 0.6667, 0.1667, 0.4821], ["N", 0.8333, 0.5, 0.4821], ["N", 0.0, 0.8333, 0.4821], ["N", 1.0, 0.3333, 0.4821], ["Ga", 0.1667, 0.6667, 0.4396], ["Ga", 0.3333, 1.0, 0.4396], ["Ga", 0.1667, 0.1667, 0.4396], ["Ga", 0.3333, 0.5, 0.4396], ["Ga", 0.5, 0.8333, 0.4396], ["Ga", 0.5, 0.3333, 0.4396], ["Ga", 0.6667, 0.6667, 0.4396], ["Ga", 0.8333, 1.0, 0.4396], ["Ga", 0.6667, 0.1667, 0.4396], ["Ga", 0.8333, 0.5, 0.4396], ["Ga", 0.0, 0.8333, 0.4396], ["Ga", 1.0, 0.3333, 0.4396], ["N", 0.0, 0.5, 0.4258], ["N", 0.1667, 0.8333, 0.4258], ["N", 0.0, 0.0, 0.4258], ["N", 0.1667, 0.3333, 0.4258], ["N", 0.3333, 0.6667, 0.4258], ["N", 0.3333, 0.1667, 0.4258], ["N", 0.5, 0.5, 0.4258], ["N", 0.6667, 0.8333, 0.4258], ["N", 0.5, 0.0, 0.4258], ["N", 0.6667, 0.3333, 0.4258], ["N", 0.8333, 0.6667, 0.4258], ["N", 0.8333, 0.1667, 0.4258], ["Ga", 0.0, 0.5, 0.3833], ["Ga", 0.1667, 0.8333, 0.3833], ["Ga", 0.0, 0.0, 0.3833], ["Ga", 0.1667, 0.3333, 0.3833], ["Ga", 0.3333, 0.6667, 0.3833], ["Ga", 0.3333, 0.1667, 0.3833], ["Ga", 0.5, 0.5, 0.3833], ["Ga", 0.6667, 0.8333, 0.3833], ["Ga", 0.5, 0.0, 0.3833], ["Ga", 0.6667, 0.3333, 0.3833], ["Ga", 0.8333, 0.6667, 0.3833], ["Ga", 0.8333, 0.1667, 0.3833], ["N", 0.1667, 0.6667, 0.3694], ["N", 0.3333, 1.0, 0.3694], ["N", 0.1667, 0.1667, 0.3694], ["N", 0.3333, 0.5, 0.3694], ["N", 0.5, 0.8333, 0.3694], ["N", 0.5, 0.3333, 0.3694], ["N", 0.6667, 0.6667, 0.3694], ["N", 0.8333, 1.0, 0.3694], ["N", 0.6667, 0.1667, 0.3694], ["N", 0.8333, 0.5, 0.3694], ["N", 0.0, 0.8333, 0.3694], ["N", 1.0, 0.3333, 0.3694], ["H", 0.3333, 1.0, 0.3473], ["H", 0.1667, 0.1667, 0.3473], ["H", 0.3333, 0.5, 0.3473], ["H", 0.5, 0.8333, 0.3473], ["H", 0.6667, 0.6667, 0.3473], ["H", 0.6667, 0.1667, 0.3473], ["H", 0.8333, 0.5, 0.3473], ["H", 0.0, 0.8333, 0.3473], ["H", 1.0, 0.3333, 0.3473], ["Ga", 0.0068, 0.5031, 0.0012], ["Ga", 0.1698, 0.8374, 0.002], ["Ga", 0.9997, 0.9991, 0.9985], ["Ga", 0.1705, 0.3344, 0.0029], ["Ga", 0.3368, 0.6721, 0.999], ["Ga", 0.3357, 0.1727, 0.0027], ["Ga", 0.5061, 0.5056, 0.001], ["Ga", 0.67, 0.8372, 0.001], ["Ga", 0.4972, 0.0044, 0.9965], ["Ga", 0.6712, 0.3387, 0.9996], ["Ga", 0.8372, 0.6698, 0.0012], ["Ga", 0.8381, 0.1708, 0.9998], ["N", 0.1704, 0.6711, 0.0146], ["N", 0.3369, 0.0048, 0.0141], ["N", 0.1649, 0.1643, 0.0151], ["N", 0.3384, 0.5056, 0.0134], ["N", 0.5044, 0.8423, 0.0129], ["N", 0.5053, 0.3385, 0.0146], ["N", 0.6723, 0.6718, 0.0149], ["N", 0.8375, 0.0048, 0.0138], ["N", 0.6664, 0.1678, 0.0115], ["N", 0.8381, 0.5027, 0.0137], ["N", 0.0018, 0.8357, 0.0143], ["N", 0.003, 0.3352, 0.0154], ["Ga", 0.1673, 0.6669, 0.0566], ["Ga", 0.3347, 0.0004, 0.0565], ["Ga", 0.1656, 0.1654, 0.0569], ["Ga", 0.3344, 0.5015, 0.0562], ["Ga", 0.5007, 0.8351, 0.0556], ["Ga", 0.5013, 0.3344, 0.0567], ["Ga", 0.6676, 0.6676, 0.0568], ["Ga", 0.8345, 0.001, 0.056], ["Ga", 0.6661, 0.166, 0.0552], ["Ga", 0.8341, 0.5002, 0.0563], ["Ga", 0.0002, 0.8341, 0.0565], ["Ga", 0.9999, 0.3332, 0.057], ["N", 0.0, 0.5, 0.0702], ["N", 0.1667, 0.8333, 0.0702], ["N", 0.0, 0.0, 0.0702], ["N", 0.1667, 0.3333, 0.0702], ["N", 0.3333, 0.6667, 0.0702], ["N", 0.3333, 0.1667, 0.0702], ["N", 0.5, 0.5, 0.0702], ["N", 0.6667, 0.8333, 0.0702], ["N", 0.5, 0.0, 0.0702], ["N", 0.6667, 0.3333, 0.0702], ["N", 0.8333, 0.6667, 0.0702], ["N", 0.8333, 0.1667, 0.0702], ["Ga", 0.0, 0.5, 0.1127], ["Ga", 0.1667, 0.8333, 0.1127], ["Ga", 0.0, 0.0, 0.1127], ["Ga", 0.1667, 0.3333, 0.1127], ["Ga", 0.3333, 0.6667, 0.1127], ["Ga", 0.3333, 0.1667, 0.1127], ["Ga", 0.5, 0.5, 0.1127], ["Ga", 0.6667, 0.8333, 0.1127], ["Ga", 0.5, 0.0, 0.1127], ["Ga", 0.6667, 0.3333, 0.1127], ["Ga", 0.8333, 0.6667, 0.1127], ["Ga", 0.8333, 0.1667, 0.1127], ["N", 0.1667, 0.6667, 0.1266], ["N", 0.3333, 1.0, 0.1266], ["N", 0.1667, 0.1667, 0.1266], ["N", 0.3333, 0.5, 0.1266], ["N", 0.5, 0.8333, 0.1266], ["N", 0.5, 0.3333, 0.1266], ["N", 0.6667, 0.6667, 0.1266], ["N", 0.8333, 1.0, 0.1266], ["N", 0.6667, 0.1667, 0.1266], ["N", 0.8333, 0.5, 0.1266], ["N", 0.0, 0.8333, 0.1266], ["N", 1.0, 0.3333, 0.1266], ["Ga", 0.1667, 0.6667, 0.169], ["Ga", 0.3333, 1.0, 0.169], ["Ga", 0.1667, 0.1667, 0.169], ["Ga", 0.3333, 0.5, 0.169], ["Ga", 0.5, 0.8333, 0.169], ["Ga", 0.5, 0.3333, 0.169], ["Ga", 0.6667, 0.6667, 0.169], ["Ga", 0.8333, 1.0, 0.169], ["Ga", 0.6667, 0.1667, 0.169], ["Ga", 0.8333, 0.5, 0.169], ["Ga", 0.0, 0.8333, 0.169], ["Ga", 1.0, 0.3333, 0.169], ["N", 0.0, 0.5, 0.1829], ["N", 0.1667, 0.8333, 0.1829], ["N", 0.0, 0.0, 0.1829], ["N", 0.1667, 0.3333, 0.1829], ["N", 0.3333, 0.6667, 0.1829], ["N", 0.3333, 0.1667, 0.1829], ["N", 0.5, 0.5, 0.1829], ["N", 0.6667, 0.8333, 0.1829], ["N", 0.5, 0.0, 0.1829], ["N", 0.6667, 0.3333, 0.1829], ["N", 0.8333, 0.6667, 0.1829], ["N", 0.8333, 0.1667, 0.1829], ["Ga", 0.0, 0.5, 0.2254], ["Ga", 0.1667, 0.8333, 0.2254], ["Ga", 0.0, 0.0, 0.2254], ["Ga", 0.1667, 0.3333, 0.2254], ["Ga", 0.3333, 0.6667, 0.2254], ["Ga", 0.3333, 0.1667, 0.2254], ["Ga", 0.5, 0.5, 0.2254], ["Ga", 0.6667, 0.8333, 0.2254], ["Ga", 0.5, 0.0, 0.2254], ["Ga", 0.6667, 0.3333, 0.2254], ["Ga", 0.8333, 0.6667, 0.2254], ["Ga", 0.8333, 0.1667, 0.2254], ["N", 0.1667, 0.6667, 0.2392], ["N", 0.3333, 1.0, 0.2392], ["N", 0.1667, 0.1667, 0.2392], ["N", 0.3333, 0.5, 0.2392], ["N", 0.5, 0.8333, 0.2392], ["N", 0.5, 0.3333, 0.2392], ["N", 0.6667, 0.6667, 0.2392], ["N", 0.8333, 1.0, 0.2392], ["N", 0.6667, 0.1667, 0.2392], ["N", 0.8333, 0.5, 0.2392], ["N", 0.0, 0.8333, 0.2392], ["N", 1.0, 0.3333, 0.2392], ["H", 0.3333, 1.0, 0.2614], ["H", 0.1667, 0.1667, 0.2614], ["H", 0.3333, 0.5, 0.2614], ["H", 0.5, 0.8333, 0.2614], ["H", 0.6667, 0.6667, 0.2614], ["H", 0.6667, 0.1667, 0.2614], ["H", 0.8333, 0.5, 0.2614], ["H", 0.0, 0.8333, 0.2614], ["H", 1.0, 0.3333, 0.2614], ["O", 0.909, 0.4891, 0.7491], ["Ta", 0.6641, 0.5022, 0.9367], ["O", 0.8555, 0.6689, 0.9593], ["O", 0.5336, 0.4291, 0.8086], ["Ti", 0.8125, 0.8783, 0.933], ["O", 0.658, 0.5607, 0.8588], ["O", 0.6989, 0.8446, 0.9617], ["Ta", 0.5285, 0.3463, 0.7108], ["O", 0.6353, 0.8169, 0.6491], ["O", 0.0342, 0.3012, 0.7509], ["O", 0.831, 0.8342, 0.6953], ["O", 0.0211, 0.0017, 0.6488], ["Ta", 0.8045, 0.9468, 0.8371], ["N", 0.001, 0.9793, 0.9564], ["Ti", 0.7864, 0.3023, 0.8375], ["N", 0.5297, 0.3312, 0.7505], ["O", 0.2549, 0.097, 0.9166], ["Ta", 0.4256, 0.7498, 0.864], ["O", 0.8835, 0.2576, 0.8127], ["N", 0.0416, 0.5054, 0.6518], ["O", 0.0194, 0.7185, 0.8665], ["O", 0.4008, 0.9547, 0.8451], ["Ta", 0.6819, 0.9846, 0.7714], ["Ti", 0.4284, 0.1744, 0.9313], ["O", 0.8198, 0.9745, 0.7385], ["N", 0.8848, 0.8284, 0.8439], ["O", 0.7508, 0.3656, 0.7952], ["Ta", 0.7101, 0.7697, 0.7299], ["O", 0.6509, 0.3027, 0.6479], ["O", 0.2081, 0.6204, 0.8707], ["O", 0.3424, 0.5355, 0.754], ["Ta", 0.0818, 0.8688, 0.841], ["O", 0.3437, 0.4894, 0.8167], ["O", 0.7232, 0.3795, 0.7022], ["O", 0.1754, 0.8532, 0.8097], ["N", 0.5309, 0.6981, 0.7022], ["Ti", 0.5079, 0.8577, 0.6711], ["O", 0.0623, 0.2088, 0.9153], ["O", 0.4166, 0.8241, 0.9009], ["N", 0.6282, 0.0151, 0.6981], ["O", 0.3404, 0.7109, 0.6503], ["Ta", 0.9003, 0.1637, 0.8894], ["O", 0.161, 0.3107, 0.9629], ["O", 0.4546, 0.0217, 0.9547], ["O", 0.7687, 0.2008, 0.8706], ["N", 0.1692, 0.0193, 0.6938], ["O", 0.4988, 0.9776, 0.7595], ["Ta", 0.913, 0.3505, 0.7747], ["Ta", 0.0356, 0.5579, 0.8858], ["O", 0.2075, 0.5477, 0.6992], ["Ta", 0.1527, 0.6702, 0.6754], ["N", 0.3471, 0.7184, 0.96], ["Ta", 0.2887, 0.5846, 0.7905], ["Ti", 0.8488, 0.5649, 0.7218], ["O", 0.8208, 0.9808, 0.7974], ["O", 0.986, 0.382, 0.9048], ["O", 0.8457, 0.5625, 0.9055], ["O", 0.7875, 0.997, 0.9097], ["Ti", 0.9994, 0.3183, 0.6672], ["O", 0.5559, 0.5333, 0.9622], ["Ta", 0.3565, 0.5314, 0.7133], ["Ta", 0.9806, 0.8391, 0.6728], ["N", 0.0021, 0.6822, 0.6978], ["Ti", 0.6579, 0.6653, 0.6677], ["N", 0.9465, 0.1038, 0.8561], ["Ta", 0.6934, 0.2105, 0.6771], ["Ta", 0.308, 0.0079, 0.6729], ["O", 0.7021, 0.6886, 0.9121], ["Ta", 0.4241, 0.1288, 0.8595], ["Ti", 0.9075, 0.1717, 0.7275], ["O", 0.4384, 0.5933, 0.8688], ["O", 0.5291, 0.5241, 0.6478], ["O", 0.1535, 0.3057, 0.6483], ["N", 0.8333, 0.2001, 0.6493], ["O", 0.044, 0.196, 0.6961], ["O", 0.9566, 0.8484, 0.9077], ["O", 0.8784, 0.286, 0.7], ["N", 0.3452, 0.8616, 0.6954], ["N", 0.3515, 0.3574, 0.7006], ["Ta", 0.5563, 0.2968, 0.7902], ["O", 0.3019, 0.7554, 0.7752], ["O", 0.1246, 0.7106, 0.9173], ["Ti", 0.4618, 0.4638, 0.8431], ["O", 0.6734, 0.3646, 0.9596], ["O", 0.0369, 0.4902, 0.9623], ["O", 0.392, 0.2931, 0.8572], ["O", 0.3699, 0.7358, 0.823], ["O", 0.9153, 0.4666, 0.8536], ["O", 0.2115, 0.0304, 0.8579], ["Ti", 0.0218, 0.3396, 0.9449], ["Ti", 0.1904, 0.1959, 0.6778], ["N", 0.8318, 0.7028, 0.6485], ["N", 0.1599, 0.8312, 0.6508], ["O", 0.5195, 0.3585, 0.916], ["O", 0.6592, 0.5591, 0.7041], ["O", 0.8674, 0.2011, 0.9601], ["N", 0.7741, 0.1745, 0.7555], ["O", 0.4125, 0.1047, 0.7967], ["O", 0.1734, 0.8528, 0.9612], ["O", 0.3337, 0.2023, 0.9633], ["O", 0.6039, 0.7862, 0.7614], ["Ta", 0.3893, 0.914, 0.8004], ["O", 0.5902, 0.9809, 0.8073], ["Ti", 0.0154, 0.7787, 0.9371], ["Ti", 0.4814, 1.0, 0.7196], ["Ti", 0.1513, 0.1462, 0.9411], ["O", 0.3221, 0.1605, 0.6482], ["O", 0.5113, 0.0074, 0.6481], ["O", 0.0992, 0.4873, 0.7924], ["O", 0.628, 0.8607, 0.8562], ["Ta", 0.3257, 0.832, 0.9364], ["N", 0.4837, 0.1521, 0.6978], ["Ta", 0.8126, 0.6836, 0.8792], ["O", 0.4813, 0.1182, 0.896], ["O", 0.591, 0.2445, 0.8381], ["O", 0.8081, 0.688, 0.7456]]}, "structure_after_r2scan": {"lattice_angstrom": [[9.567, 5.524, 0.0], [-9.567, 5.524, 0.0], [0.0, 0.0, 46.097]], "sites_fractional": [["Ga", 0.0002, 0.4964, 0.6106], ["Ga", 0.1623, 0.8285, 0.6089], ["Ga", 0.9992, 0.9974, 0.609], ["Ga", 0.1637, 0.3284, 0.6082], ["Ga", 0.3308, 0.668, 0.6101], ["Ga", 0.3315, 0.1652, 0.6077], ["Ga", 0.4992, 0.4985, 0.6077], ["Ga", 0.6627, 0.8296, 0.6084], ["Ga", 0.5008, 0.9999, 0.6078], ["Ga", 0.6634, 0.3281, 0.6087], ["Ga", 0.8302, 0.6646, 0.6084], ["Ga", 0.8295, 0.1659, 0.6087], ["N", 0.1644, 0.664, 0.5949], ["N", 0.3313, 0.9971, 0.5952], ["N", 0.165, 0.1637, 0.5942], ["N", 0.3306, 0.4995, 0.5962], ["N", 0.4977, 0.8315, 0.5946], ["N", 0.498, 0.3314, 0.5947], ["N", 0.6643, 0.6655, 0.5937], ["N", 0.8312, 0.9976, 0.5959], ["N", 0.6645, 0.1641, 0.5935], ["N", 0.8323, 0.4968, 0.5961], ["N", 0.9986, 0.8313, 0.5943], ["N", 0.999, 0.3311, 0.5945], ["Ga", 0.1662, 0.6661, 0.5528], ["Ga", 0.3329, 0.9992, 0.5526], ["Ga", 0.1662, 0.1662, 0.5522], ["Ga", 0.3327, 0.5004, 0.553], ["Ga", 0.4996, 0.8329, 0.5524], ["Ga", 0.5001, 0.3331, 0.5523], ["Ga", 0.6668, 0.667, 0.552], ["Ga", 0.8332, 0.9999, 0.5529], ["Ga", 0.6666, 0.1664, 0.5519], ["Ga", 0.8338, 0.4996, 0.5531], ["Ga", 0.0, 0.8332, 0.5524], ["Ga", 0.9998, 0.3335, 0.5525], ["N", 0.0, 0.5, 0.5384], ["N", 0.1667, 0.8333, 0.5384], ["N", 0.0, 0.0, 0.5384], ["N", 0.1667, 0.3333, 0.5384], ["N", 0.3333, 0.6667, 0.5384], ["N", 0.3333, 0.1667, 0.5384], ["N", 0.5, 0.5, 0.5384], ["N", 0.6667, 0.8333, 0.5384], ["N", 0.5, 0.0, 0.5384], ["N", 0.6667, 0.3333, 0.5384], ["N", 0.8333, 0.6667, 0.5384], ["N", 0.8333, 0.1667, 0.5384], ["Ga", 0.0, 0.5, 0.496], ["Ga", 0.1667, 0.8333, 0.496], ["Ga", 0.0, 0.0, 0.496], ["Ga", 0.1667, 0.3333, 0.496], ["Ga", 0.3333, 0.6667, 0.496], ["Ga", 0.3333, 0.1667, 0.496], ["Ga", 0.5, 0.5, 0.496], ["Ga", 0.6667, 0.8333, 0.496], ["Ga", 0.5, 0.0, 0.496], ["Ga", 0.6667, 0.3333, 0.496], ["Ga", 0.8333, 0.6667, 0.496], ["Ga", 0.8333, 0.1667, 0.496], ["N", 0.1667, 0.6667, 0.4821], ["N", 0.3333, 1.0, 0.4821], ["N", 0.1667, 0.1667, 0.4821], ["N", 0.3333, 0.5, 0.4821], ["N", 0.5, 0.8333, 0.4821], ["N", 0.5, 0.3333, 0.4821], ["N", 0.6667, 0.6667, 0.4821], ["N", 0.8333, 1.0, 0.4821], ["N", 0.6667, 0.1667, 0.4821], ["N", 0.8333, 0.5, 0.4821], ["N", 0.0, 0.8333, 0.4821], ["N", 1.0, 0.3333, 0.4821], ["Ga", 0.1667, 0.6667, 0.4396], ["Ga", 0.3333, 1.0, 0.4396], ["Ga", 0.1667, 0.1667, 0.4396], ["Ga", 0.3333, 0.5, 0.4396], ["Ga", 0.5, 0.8333, 0.4396], ["Ga", 0.5, 0.3333, 0.4396], ["Ga", 0.6667, 0.6667, 0.4396], ["Ga", 0.8333, 1.0, 0.4396], ["Ga", 0.6667, 0.1667, 0.4396], ["Ga", 0.8333, 0.5, 0.4396], ["Ga", 0.0, 0.8333, 0.4396], ["Ga", 1.0, 0.3333, 0.4396], ["N", 0.0, 0.5, 0.4258], ["N", 0.1667, 0.8333, 0.4258], ["N", 0.0, 0.0, 0.4258], ["N", 0.1667, 0.3333, 0.4258], ["N", 0.3333, 0.6667, 0.4258], ["N", 0.3333, 0.1667, 0.4258], ["N", 0.5, 0.5, 0.4258], ["N", 0.6667, 0.8333, 0.4258], ["N", 0.5, 0.0, 0.4258], ["N", 0.6667, 0.3333, 0.4258], ["N", 0.8333, 0.6667, 0.4258], ["N", 0.8333, 0.1667, 0.4258], ["Ga", 0.0, 0.5, 0.3833], ["Ga", 0.1667, 0.8333, 0.3833], ["Ga", 0.0, 0.0, 0.3833], ["Ga", 0.1667, 0.3333, 0.3833], ["Ga", 0.3333, 0.6667, 0.3833], ["Ga", 0.3333, 0.1667, 0.3833], ["Ga", 0.5, 0.5, 0.3833], ["Ga", 0.6667, 0.8333, 0.3833], ["Ga", 0.5, 0.0, 0.3833], ["Ga", 0.6667, 0.3333, 0.3833], ["Ga", 0.8333, 0.6667, 0.3833], ["Ga", 0.8333, 0.1667, 0.3833], ["N", 0.1667, 0.6667, 0.3694], ["N", 0.3333, 1.0, 0.3694], ["N", 0.1667, 0.1667, 0.3694], ["N", 0.3333, 0.5, 0.3694], ["N", 0.5, 0.8333, 0.3694], ["N", 0.5, 0.3333, 0.3694], ["N", 0.6667, 0.6667, 0.3694], ["N", 0.8333, 1.0, 0.3694], ["N", 0.6667, 0.1667, 0.3694], ["N", 0.8333, 0.5, 0.3694], ["N", 0.0, 0.8333, 0.3694], ["N", 1.0, 0.3333, 0.3694], ["H", 0.3333, 1.0, 0.3473], ["H", 0.1667, 0.1667, 0.3473], ["H", 0.3333, 0.5, 0.3473], ["H", 0.5, 0.8333, 0.3473], ["H", 0.6667, 0.6667, 0.3473], ["H", 0.6667, 0.1667, 0.3473], ["H", 0.8333, 0.5, 0.3473], ["H", 0.0, 0.8333, 0.3473], ["H", 1.0, 0.3333, 0.3473], ["Ga", 0.005, 0.5014, 0.0009], ["Ga", 0.1682, 0.8355, 0.0021], ["Ga", 0.9973, 0.9962, 0.9982], ["Ga", 0.168, 0.3319, 0.0021], ["Ga", 0.3342, 0.6697, 0.9985], ["Ga", 0.3332, 0.1706, 0.002], ["Ga", 0.5046, 0.5035, 0.0002], ["Ga", 0.6676, 0.835, 0.001], ["Ga", 0.4947, 0.0022, 0.9962], ["Ga", 0.6711, 0.338, 1.0], ["Ga", 0.8355, 0.6677, 0.0004], ["Ga", 0.8356, 0.169, 0.9996], ["N", 0.1689, 0.6691, 0.0146], ["N", 0.3355, 0.0037, 0.014], ["N", 0.1631, 0.1624, 0.0147], ["N", 0.3366, 0.503, 0.013], ["N", 0.5016, 0.8399, 0.0127], ["N", 0.5035, 0.3362, 0.0142], ["N", 0.6706, 0.6695, 0.0145], ["N", 0.8357, 0.0028, 0.0135], ["N", 0.6645, 0.166, 0.0116], ["N", 0.8378, 0.5026, 0.014], ["N", 0.9998, 0.8336, 0.0142], ["N", 0.0012, 0.3333, 0.0152], ["Ga", 0.167, 0.6666, 0.0565], ["Ga", 0.3346, 0.0006, 0.0563], ["Ga", 0.1653, 0.1653, 0.0566], ["Ga", 0.3341, 0.501, 0.0559], ["Ga", 0.5, 0.8349, 0.0555], ["Ga", 0.5008, 0.3341, 0.0564], ["Ga", 0.6675, 0.6672, 0.0565], ["Ga", 0.8344, 0.0009, 0.0559], ["Ga", 0.6657, 0.1657, 0.0553], ["Ga", 0.8343, 0.5007, 0.0563], ["Ga", 0.9996, 0.8337, 0.0564], ["Ga", 0.9998, 0.3331, 0.0568], ["N", 0.0, 0.5, 0.0702], ["N", 0.1667, 0.8333, 0.0702], ["N", 0.0, 0.0, 0.0702], ["N", 0.1667, 0.3333, 0.0702], ["N", 0.3333, 0.6667, 0.0702], ["N", 0.3333, 0.1667, 0.0702], ["N", 0.5, 0.5, 0.0702], ["N", 0.6667, 0.8333, 0.0702], ["N", 0.5, 0.0, 0.0702], ["N", 0.6667, 0.3333, 0.0702], ["N", 0.8333, 0.6667, 0.0702], ["N", 0.8333, 0.1667, 0.0702], ["Ga", 0.0, 0.5, 0.1127], ["Ga", 0.1667, 0.8333, 0.1127], ["Ga", 0.0, 0.0, 0.1127], ["Ga", 0.1667, 0.3333, 0.1127], ["Ga", 0.3333, 0.6667, 0.1127], ["Ga", 0.3333, 0.1667, 0.1127], ["Ga", 0.5, 0.5, 0.1127], ["Ga", 0.6667, 0.8333, 0.1127], ["Ga", 0.5, 0.0, 0.1127], ["Ga", 0.6667, 0.3333, 0.1127], ["Ga", 0.8333, 0.6667, 0.1127], ["Ga", 0.8333, 0.1667, 0.1127], ["N", 0.1667, 0.6667, 0.1266], ["N", 0.3333, 1.0, 0.1266], ["N", 0.1667, 0.1667, 0.1266], ["N", 0.3333, 0.5, 0.1266], ["N", 0.5, 0.8333, 0.1266], ["N", 0.5, 0.3333, 0.1266], ["N", 0.6667, 0.6667, 0.1266], ["N", 0.8333, 1.0, 0.1266], ["N", 0.6667, 0.1667, 0.1266], ["N", 0.8333, 0.5, 0.1266], ["N", 0.0, 0.8333, 0.1266], ["N", 1.0, 0.3333, 0.1266], ["Ga", 0.1667, 0.6667, 0.169], ["Ga", 0.3333, 1.0, 0.169], ["Ga", 0.1667, 0.1667, 0.169], ["Ga", 0.3333, 0.5, 0.169], ["Ga", 0.5, 0.8333, 0.169], ["Ga", 0.5, 0.3333, 0.169], ["Ga", 0.6667, 0.6667, 0.169], ["Ga", 0.8333, 1.0, 0.169], ["Ga", 0.6667, 0.1667, 0.169], ["Ga", 0.8333, 0.5, 0.169], ["Ga", 0.0, 0.8333, 0.169], ["Ga", 1.0, 0.3333, 0.169], ["N", 0.0, 0.5, 0.1829], ["N", 0.1667, 0.8333, 0.1829], ["N", 0.0, 0.0, 0.1829], ["N", 0.1667, 0.3333, 0.1829], ["N", 0.3333, 0.6667, 0.1829], ["N", 0.3333, 0.1667, 0.1829], ["N", 0.5, 0.5, 0.1829], ["N", 0.6667, 0.8333, 0.1829], ["N", 0.5, 0.0, 0.1829], ["N", 0.6667, 0.3333, 0.1829], ["N", 0.8333, 0.6667, 0.1829], ["N", 0.8333, 0.1667, 0.1829], ["Ga", 0.0, 0.5, 0.2254], ["Ga", 0.1667, 0.8333, 0.2254], ["Ga", 0.0, 0.0, 0.2254], ["Ga", 0.1667, 0.3333, 0.2254], ["Ga", 0.3333, 0.6667, 0.2254], ["Ga", 0.3333, 0.1667, 0.2254], ["Ga", 0.5, 0.5, 0.2254], ["Ga", 0.6667, 0.8333, 0.2254], ["Ga", 0.5, 0.0, 0.2254], ["Ga", 0.6667, 0.3333, 0.2254], ["Ga", 0.8333, 0.6667, 0.2254], ["Ga", 0.8333, 0.1667, 0.2254], ["N", 0.1667, 0.6667, 0.2392], ["N", 0.3333, 1.0, 0.2392], ["N", 0.1667, 0.1667, 0.2392], ["N", 0.3333, 0.5, 0.2392], ["N", 0.5, 0.8333, 0.2392], ["N", 0.5, 0.3333, 0.2392], ["N", 0.6667, 0.6667, 0.2392], ["N", 0.8333, 1.0, 0.2392], ["N", 0.6667, 0.1667, 0.2392], ["N", 0.8333, 0.5, 0.2392], ["N", 0.0, 0.8333, 0.2392], ["N", 1.0, 0.3333, 0.2392], ["H", 0.3333, 1.0, 0.2614], ["H", 0.1667, 0.1667, 0.2614], ["H", 0.3333, 0.5, 0.2614], ["H", 0.5, 0.8333, 0.2614], ["H", 0.6667, 0.6667, 0.2614], ["H", 0.6667, 0.1667, 0.2614], ["H", 0.8333, 0.5, 0.2614], ["H", 0.0, 0.8333, 0.2614], ["H", 1.0, 0.3333, 0.2614], ["O", 0.8944, 0.4674, 0.7484], ["Ta", 0.6604, 0.4893, 0.9362], ["O", 0.8534, 0.6702, 0.9585], ["O", 0.5224, 0.4134, 0.8084], ["Ti", 0.7941, 0.8628, 0.932], ["O", 0.6377, 0.5455, 0.8586], ["O", 0.687, 0.8359, 0.9618], ["Ta", 0.5149, 0.3292, 0.7113], ["O", 0.6267, 0.8042, 0.6489], ["O", 0.0169, 0.2809, 0.7501], ["O", 0.8206, 0.8184, 0.6953], ["O", 0.0137, 0.9906, 0.649], ["Ta", 0.7835, 0.9321, 0.8364], ["N", 0.9925, 0.9696, 0.9559], ["Ti", 0.7739, 0.2893, 0.8376], ["N", 0.5165, 0.3097, 0.7508], ["O", 0.2324, 0.0753, 0.9166], ["Ta", 0.4064, 0.7314, 0.8636], ["O", 0.8661, 0.2389, 0.8128], ["N", 0.0332, 0.4945, 0.6514], ["O", 0.9977, 0.7058, 0.866], ["O", 0.3857, 0.9287, 0.845], ["Ta", 0.6684, 0.9624, 0.7704], ["Ti", 0.4107, 0.1532, 0.9306], ["O", 0.8049, 0.9546, 0.738], ["N", 0.8637, 0.8127, 0.8426], ["O", 0.7366, 0.3482, 0.7946], ["Ta", 0.6979, 0.7472, 0.7295], ["O", 0.6414, 0.2893, 0.6474], ["O", 0.189, 0.6099, 0.8708], ["O", 0.3277, 0.5144, 0.7529], ["Ta", 0.0609, 0.8495, 0.8387], ["O", 0.3273, 0.4661, 0.8154], ["O", 0.709, 0.3652, 0.7017], ["O", 0.1578, 0.8296, 0.8086], ["N", 0.5199, 0.6827, 0.7013], ["Ti", 0.4994, 0.8439, 0.6712], ["O", 0.0493, 0.1992, 0.9146], ["O", 0.3996, 0.806, 0.9006], ["N", 0.6182, 0.0005, 0.6984], ["O", 0.3328, 0.7023, 0.65], ["Ta", 0.8825, 0.1499, 0.8898], ["O", 0.1521, 0.303, 0.9623], ["O", 0.4469, 0.0121, 0.954], ["O", 0.7535, 0.1907, 0.8713], ["N", 0.1601, 0.0054, 0.6936], ["O", 0.4867, 0.9615, 0.7598], ["Ta", 0.8972, 0.3295, 0.774], ["Ta", 0.017, 0.5482, 0.8859], ["O", 0.1951, 0.5297, 0.6981], ["Ta", 0.1427, 0.6569, 0.6755], ["N", 0.3353, 0.7054, 0.9593], ["Ta", 0.2726, 0.5621, 0.7895], ["Ti", 0.8361, 0.5479, 0.7216], ["O", 0.8095, 0.9664, 0.7966], ["O", 0.9717, 0.3728, 0.9049], ["O", 0.8217, 0.5425, 0.9035], ["O", 0.7672, 0.9822, 0.9097], ["Ti", 0.9903, 0.3079, 0.6675], ["O", 0.5514, 0.5216, 0.9616], ["Ta", 0.3445, 0.5145, 0.7124], ["Ta", 0.9718, 0.8257, 0.6731], ["N", 0.9912, 0.6683, 0.6975], ["Ti", 0.6481, 0.6525, 0.6674], ["N", 0.924, 0.0874, 0.8566], ["Ta", 0.6821, 0.1965, 0.6767], ["Ta", 0.2987, 0.9959, 0.6725], ["O", 0.6853, 0.6752, 0.9119], ["Ta", 0.4048, 0.1054, 0.8573], ["Ti", 0.8897, 0.1509, 0.7266], ["O", 0.4126, 0.5708, 0.8679], ["O", 0.5207, 0.5117, 0.6474], ["O", 0.1425, 0.2931, 0.6482], ["N", 0.8255, 0.1892, 0.6491], ["O", 0.0303, 0.1797, 0.6958], ["O", 0.9366, 0.8376, 0.9071], ["O", 0.8651, 0.2713, 0.6996], ["N", 0.3348, 0.8467, 0.6955], ["N", 0.3397, 0.3409, 0.7002], ["Ta", 0.5419, 0.2776, 0.7908], ["O", 0.29, 0.7348, 0.7741], ["O", 0.1087, 0.7074, 0.9172], ["Ti", 0.4442, 0.4442, 0.8426], ["O", 0.6906, 0.3722, 0.9604], ["O", 0.0302, 0.4841, 0.9621], ["O", 0.3765, 0.2726, 0.8564], ["O", 0.3505, 0.7107, 0.8222], ["O", 0.9043, 0.4552, 0.8531], ["O", 0.1936, 0.01, 0.8555], ["Ti", 0.0128, 0.3339, 0.9444], ["Ti", 0.1756, 0.1796, 0.6774], ["N", 0.8232, 0.6916, 0.6485], ["N", 0.1501, 0.818, 0.6509], ["O", 0.5135, 0.3365, 0.9174], ["O", 0.6457, 0.5453, 0.7051], ["O", 0.8599, 0.1944, 0.9598], ["N", 0.758, 0.1538, 0.755], ["O", 0.3978, 0.0834, 0.7982], ["O", 0.1713, 0.8494, 0.9617], ["O", 0.3228, 0.1897, 0.9624], ["O", 0.5897, 0.7644, 0.7605], ["Ta", 0.375, 0.8906, 0.8], ["O", 0.5744, 0.9507, 0.8071], ["Ti", 0.0129, 0.7912, 0.9377], ["Ti", 0.4699, 0.986, 0.7194], ["Ti", 0.1387, 0.1379, 0.9402], ["O", 0.313, 0.1477, 0.6481], ["O", 0.5067, 0.9994, 0.6485], ["O", 0.0835, 0.4666, 0.7916], ["O", 0.6093, 0.8387, 0.8565], ["Ta", 0.3139, 0.8196, 0.936], ["N", 0.4719, 0.1374, 0.6976], ["Ta", 0.7932, 0.6714, 0.8784], ["O", 0.4515, 0.0916, 0.8946], ["O", 0.5769, 0.2245, 0.8377], ["O", 0.7991, 0.67, 0.7459]]}, "definitions": "The barrier for holes is the channel's valence edge less the insulator's, and that for electrons is the insulator's conduction edge less the channel's. By our own rule, the glass's valence edge passes over one filled level for every 20 anions, which in oxides usually puts it 0.2 to 0.7 eV under the highest, and with nitrogen can put it further. Its conduction edge passes over up to as many empty levels that are spread over fewer than ten atoms.", "run_times": ["r²SCAN and HSE06 on the channel's crystal (4 atoms): 11 s on 16 vCPUs (Intel Xeon).", "melt, quench and vibrations of the glass with PET-MAD, 6 runs (102 atoms): 1,870 to 2,064 s each on 4 vCPUs (AMD EPYC).", "r²SCAN relaxation of the glass in the DFT code, 6 runs (102 atoms): 342 to 1,065 s each on 16 vCPUs (Intel Xeon).", "levels of the glass in the DFT code, once with HSE06 and twice with dielectric-dependent PBE0, 6 runs (102 atoms): 423 to 748 s each on 16 vCPUs (Intel Xeon).", "melt and quench of the insulator on the channel with PET-MAD, 10 runs (284 atoms): 1,243 to 2,596 s each on 16 vCPUs (AMD EPYC).", "r²SCAN relaxation of the stack in the DFT code, 10 runs (374 atoms): 586 to 868 s each on 16 vCPUs (Intel Xeon)."]}